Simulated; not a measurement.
{"formula": "Sr3TeO4Br2", "space_group": "Amm2", "property": "spin–orbit splittings at the band edges", "method": {"name": "r²SCAN with spin–orbit coupling", "program": "dft", "known_error": "In our tests on 11 semiconductors with no atom heavier than tellurium, r²SCAN's split-off energies were typically 5% under the measured ones (in Carrier and Wei, arXiv:cond-mat/0403409), while its gaps are usually too narrow, and its spin splittings have had only one test against measurement (Sakano et al., arXiv:1205.3005)."}, "notes": ["The bands, and so the gap, were made self-consistent with spin–orbit coupling, with no atom moved.", "Coordinates of k are in the reciprocal axes of the conventional cell.", "The remaining notes are on the crystal's structure and ground state.", "The gap in r²SCAN is typically 20 to 30% too narrow, by our tests."], "structure": {"cell": {"a": 5.696, "b": 5.703, "c": 13.208}, "sites": [["Sr", "2a", 0, 0, 0], ["Sr", "2a", 0, 0, 0.3115], ["Sr", "2b", 0.5, 0, 0.5053], ["Te", "2b", 0.5, 0, 0.8435], ["Br", "2a", 0, 0, 0.6332], ["Br", "2b", 0.5, 0, 0.1448], ["O", "8f", 0.2714, 0.2292, 0.8991]], "relaxed_in": "r²SCAN", "starting_structure": "a calculated one, made by putting other elements into a structure from the Materials Project or the Crystallography Open Database and relaxing it with the learned potential PET-OMat"}, "values": {"r²SCAN_gap_without_the_coupling_eV": 3.93, "r²SCAN_gap_with_the_coupling_eV": 3.91, "valence_top_at": "near k = (0.5, 0.42, 0)", "conduction_bottom_at": "near k = (0.02, 0, 0)", "valence_spin_splitting_meV": 12, "conduction_spin_splitting_meV": 10, "conduction_spin_splitting_coefficient_α_eV_Å": 0.22}, "ground_state": {"method": "r²SCAN", "program": "dft", "energy_above_hull_meV_per_atom": 0, "magnetic_order": "none"}, "notes_on_the_results": {"notes": ["Without the coupling, neither edge is a threefold level that lies clear of the other bands, so no split-off energy is given.", "Spins at the valence edge: the band's two branches lie 12 meV apart, with their spins along [1 0 0]. The edge is a valley away from the k-points at which time reversal makes them meet, so it has no linear coefficient. Of such points the band comes nearest to the edge at the zone-boundary point k = (0.5, 0.5, 0.5), 24 meV lower, near which its branches part by 2αk, with α of 0.05 eV Å across [0 2 −3] and next to nothing along it.", "Spins at the conduction edge: the band's two branches lie 10 meV apart. The edge lies 0.023 Å⁻¹ from Γ, where time reversal makes them meet, and 2.5 meV lower than the band there. Near Γ they part by 2αk, with a linear coefficient α of 0.22 eV Å across [0 0 1] and next to nothing along it. The spins circle round the point at right angles to k, in Rashba's pattern. Their component along any one axis makes up at most 56% of their squared length, with each direction of k weighted by its splitting squared. Rashba's pattern makes up 100% of the spins' squared length, with the same weights."]}, "run_times": {"this_property": ["r²SCAN+SOC single point with band energies (10 atoms, 48 k-points, with a search for the band edges over many further k-points): 22 s on 16 vCPUs (AMD EPYC)."]}}